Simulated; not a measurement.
{"formula": "FrAg2AuS2", "space_group": "C2/m", "property": "refractive index and optical absorption", "method": {"name": "r²SCAN+rVV10 by independent particles, moved to HSE06's gap, without excitons, local fields, phonons or spin–orbit coupling", "program": "dft", "known_error": "In our tests on 54 crystals with direct gaps over 1.2 eV, it missed the refractive index measured below the gap by 3% on average, while Abbe numbers were about a quarter too high, and absorption near the edge was often only half the measured."}, "notes": ["If p, d or f levels of Au form a band edge, spin–orbit coupling mixes them, which can brighten a weak or forbidden transition, though not one that parity forbids, and can shrink the spread between polarisations.", "The onsets share the error of HSE06's gap. In our tests on 80 compounds of Cu or Ag, HSE06 missed the measured gap by 0.35 eV on average, and was usually too narrow.", "Coordinates of k are in the reciprocal axes of the conventional cell.", "The remaining notes are on the crystal's structure and ground state.", "Nearly all the compounds of Fr from which the hull is built are copies of like elements' compounds, so a missing competing phase is likelier than usual.", "r²SCAN+rVV10 puts Cu's and Ag's filled d levels too high, so such a compound's gap is typically 0.6 to 1.1 eV too narrow, and can close."], "caution": "Some of these results are doubtful; see the notes after them.", "values": {"refractive_index_at_long_wavelengths": 2.3, "electronic_permittivity": 5.3, "refractive_index_at_589_nm": 2.46, "refractive_index_at_589_nm_by_polarisation": {"at 10° from c": 2.3, "along b": 2.45, "at 13° from a": 2.62}, "birefringence_at_long_wavelengths": 0.224, "birefringence_at_589_nm": 0.32, "abbe_number": 9.5, "onset_of_direct_absorption_at_1_per_μm_eV": 3.15, "onset_above_band_gap_eV": 0.58, "onset_of_direct_absorption_at_10_per_μm_eV": 3.33, "direct_absorption_at_589_nm_per_μm": 0, "efficiency_of_an_ideal_solar_cell_0.5_μm_thick_by_direct_absorption_percent": 2.6}, "structure": {"cell": {"a": 10.621, "b": 5.927, "c": 5.552, "beta": 92.31}, "sites": [["Fr", "2a", 0, 0, 0], ["Ag", "4f", 0.25, 0.25, 0.5], ["Au", "2d", 0, 0.5, 0.5], ["S", "4i", 0.3349, 0, 0.211]], "relaxed_in": "r²SCAN+rVV10", "starting_structure": "a guess, made by putting other elements into another crystal's structure, with its cell estimated from like compounds, by learned potentials and a fit to DFT's volumes"}, "ground_state": {"method": "r²SCAN+rVV10", "program": "dft", "energy_above_hull_meV_per_atom": 5, "magnetic_order": "none"}, "notes_on_the_results": {"notes": ["Every transition is moved up by 0.63 eV, which makes the least direct gap 3.04 eV, as in HSE06. The band gap in HSE06 is 2.57 eV, and without phonons nothing is absorbed between the two.", "The transition across r²SCAN+rVV10's least direct gap, at the zone-boundary point k = (0, 0, 0.5), is weak: its Kane energy 2|p|²/m is 0.61 eV, as a mean over polarisations. The first transition at that point whose mean Kane energy is 1 eV or more lies 0.23 eV higher.", "Some polarisation reaches 1 per μm at 3.11 eV, and at 3.32 eV all of them do, a spread of 0.21 eV. The first polarisation lies along b and the last at 12° from c, 90° apart.", "Up to 10 eV, the mean ε₂, smoothed by 0.1 eV, has peaks of 5.1 at 3.6 eV, 5.3 at 4.4 eV and 7.2 at 5.9 eV.", "Sunlight (AM1.5G) offers 5.4 mA/cm² above the band gap of 2.57 eV, of which a film 500 nm thick on a mirror, with no reflection at its front, absorbs 1.3 by direct transitions. With only the radiative loss of a perfect absorber with that gap, a film's efficiency would be 2.6%. With so indirect a gap a real film also absorbs with a phonon's help, as silicon does, and could be far more efficient.", "Spin–orbit coupling, which is left out, narrows the least direct gap by 0.12 eV, and may move the onsets by as much."]}, "run_times": {"this_property": ["HSE06 single point with band energies (6 atoms, 50 k-points, bands at 6 k-points): 17 s on 16 vCPUs (Intel Xeon).", "r²SCAN+rVV10 single point with independent-particle optics, 2 runs (6 atoms, 90 k-points): 40 s (1 k-point for the optics, 12 empty bands) and 13 min (32 empty bands, k·p interpolation between the k-points) on 4 vCPUs (Intel Xeon).", "Together these used 59 vCPU-minutes."]}}